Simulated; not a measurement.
{"formula": "NaTlAl2Cl8", "space_group": "R-3", "property": "refractive index and optical absorption", "method": {"name": "r²SCAN with spin–orbit coupling, by independent particles, with the shift that would give HSE06's gap without the coupling, and without excitons, local fields or phonons", "program": "dft", "known_error": "In our tests it missed 15 measured gaps of compounds of Tl, Pb or Bi by 0.4 eV on average, mostly too low, and eight refractive indices were 4% too high."}, "notes": ["Each transition is smeared by 0.1 eV, which limits how well an onset is placed.", "In our tests on five halides of Tl or Pb, HSE06's gap with the coupling was 0.4 to 1.0 eV narrower than the measured one.", "The remaining notes are on the crystal's structure and ground state.", "Without spin–orbit coupling, the gap in r²SCAN+rVV10 of a halide of Tl or Pb is typically about 10% too narrow.", "With spin–orbit coupling a gap in r²SCAN+rVV10 is usually too narrow, so it needn't be nearer the real one than the gap without."], "structure": {"cell": {"a": 6.322, "c": 26.909}, "sites": [["Na", "3a", 0, 0, 0], ["Tl", "3b", 0, 0, 0.5], ["Al", "6c", 0, 0, 0.2474], ["Cl", "6c", 0, 0, 0.1679], ["Cl", "18f", -0.0004, 0.3571, 0.9391]], "relaxed_in": "r²SCAN+rVV10", "starting_structure": "a calculated one from the Alexandria database"}, "values": {"refractive_index_at_long_wavelengths": 1.72, "electronic_permittivity": 2.97, "refractive_index_at_589_nm": 1.75, "birefringence_at_long_wavelengths": 0.003, "birefringence_at_589_nm": 0.004, "abbe_number": 39, "onset_of_direct_absorption_at_1_per_μm_eV": 5.94, "onset_above_band_gap_eV": 0.0, "onset_of_direct_absorption_at_10_per_μm_eV": 5.94, "direct_absorption_at_589_nm_per_μm": 0, "efficiency_of_an_ideal_solar_cell_0.5_μm_thick_by_direct_absorption_percent": 0.0}, "ground_state": {"method": "r²SCAN+rVV10", "program": "dft", "energy_above_hull_meV_per_atom": 0, "magnetic_order": "none"}, "notes_on_the_results": {"notes": ["Every transition is moved up by 0.73 eV, which without the coupling would make the least direct gap 6.64 eV, as in HSE06. The coupling narrows r²SCAN's least direct gap by 0.70 eV, to 5.21 eV, which the shift makes 5.94 eV. The band gap is taken as 5.94 eV too, since the change in r²SCAN's would leave the one in HSE06 at 5.96 eV, above that direct gap.", "Up to 13 eV, the mean ε₂, smoothed by 0.1 eV, has peaks of 2.2 at 6.1 eV, 3.1 at 7.5 eV, 4.5 at 9.7 eV and 4.6 at 10.8 eV.", "Without the coupling, by the same functional and shift, absorption would reach 1 per μm at 6.64 eV, which is 0.01 eV above its band gap of 6.63 eV; the index at 589 nm would be 1.74; the Abbe number would be 41.3; a film's efficiency would be 0.0%."]}, "run_times": {"this_property": ["r²SCAN single point, 2 runs (12 atoms): 7 s (32 k-points) and 16 s (196 k-points) on 4 vCPUs (Intel Xeon).", "r²SCAN single point with band energies, 4 runs (12 atoms, 32 k-points): from 10 s (bands at 15 k-points) to 19 s (bands at 52 k-points) on 4 vCPUs (Intel Xeon), summing to 55 s.", "HSE06 single point with band energies (12 atoms, 25 k-points, bands at 5 k-points): 20 s on 16 vCPUs (Intel Xeon).", "r²SCAN+SOC single point with band energies (12 atoms, 32 k-points, with a search for the band edges over many further k-points): 6 s on 16 vCPUs (AMD EPYC).", "r²SCAN+SOC single point with independent-particle optics (12 atoms, 81 k-points, 2,187-point k-mesh for the optics, 206 bands): 10 min on 16 vCPUs (Intel Xeon).", "r²SCAN single point with independent-particle optics (12 atoms, 81 k-points, 2,187-point k-mesh for the optics, 103 bands): 94 s on 16 vCPUs (Intel Xeon).", "r²SCAN single point with independent-particle optics (12 atoms, 81 k-points, 103 bands, k·p interpolation between the k-points): 48 s on 4 vCPUs (Intel Xeon).", "Together these used 3.4 vCPU-hours."]}}